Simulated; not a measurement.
{"formula": "SrV13O18", "space_group": "P1", "property": "a calculation that gave no result", "of": {"calculation": "a slab", "settings": {"faces": 3, "most_electrons": 3000, "hybrid_electrons": 1200, "states": true, "thickness": 12, "hybrid": true}, "face": "(1 1 -1)", "cut": "1 of 2"}, "method": {"name": "a slab, for the crystal as relaxed in r²SCAN+U (U = 1 eV on V)", "program": "dft"}, "notes": ["The remaining notes are on the crystal's structure and ground state.", "In our tests on oxides, the gap in r²SCAN with a U missed measured ones by 0.5 eV on average, and was about as often too wide as too narrow.", "r²SCAN+U can choose the wrong magnetic order, or give one to a crystal that really has none.", "With a U, an order of the d orbitals can distort a crystal far more than it really does."], "structure": {"cell": {"a": 7.136, "b": 7.753, "c": 7.77, "alpha": 110.53, "beta": 107.2, "gamma": 108.67}, "sites": [["Sr", "1a", 0, 0, 0], ["V", "1a", 0.0537, 0.1978, 0.4991], ["V", "1a", 0.1024, 0.6746, 0.1858], ["V", "1a", 0.234, 0.6434, 0.584], ["V", "1a", 0.329, 0.5727, 0.943], ["V", "1a", 0.3662, 0.0501, 0.619], ["V", "1a", 0.4249, 0.5103, 0.3079], ["V", "1a", 0.4872, 0.9987, 0.989], ["V", "1a", 0.5568, 0.4887, 0.6765], ["V", "1a", 0.6064, 0.9557, 0.368], ["V", "1a", 0.6492, 0.4276, 0.052], ["V", "1a", 0.7453, 0.3729, 0.4178], ["V", "1a", 0.8635, 0.3087, 0.7937], ["V", "1a", 0.9244, 0.8115, 0.4909], ["O", "1a", 0.0399, 0.4603, 0.6765], ["O", "1a", 0.0878, 0.9371, 0.3538], ["O", "1a", 0.1522, 0.4205, 0.0463], ["O", "1a", 0.2012, 0.9016, 0.7418], ["O", "1a", 0.255, 0.3772, 0.4229], ["O", "1a", 0.3149, 0.828, 0.1012], ["O", "1a", 0.3624, 0.3302, 0.7753], ["O", "1a", 0.3889, 0.7817, 0.4429], ["O", "1a", 0.4591, 0.2623, 0.1531], ["O", "1a", 0.5135, 0.7357, 0.8428], ["O", "1a", 0.5809, 0.2197, 0.5377], ["O", "1a", 0.6148, 0.6808, 0.2202], ["O", "1a", 0.6596, 0.1625, 0.8771], ["O", "1a", 0.7246, 0.6392, 0.5692], ["O", "1a", 0.7694, 0.1123, 0.2525], ["O", "1a", 0.8339, 0.5682, 0.9308], ["O", "1a", 0.8835, 0.0635, 0.63], ["O", "1a", 0.9389, 0.5455, 0.3219]], "relaxed_in": "r²SCAN+U (U = 1 eV on V)", "starting_structure": "a calculated one from the Materials Project"}, "ground_state": {"method": "r²SCAN+U", "program": "dft", "energy_above_hull_meV_per_atom": 4, "magnetic_order": "antiferromagnetic"}, "notes_on_the_results": {"notes": ["The slab of (1 1 -1) gave no values. A run needed more time or memory than it was given.", "The remaining notes are on the crystal's structure and ground state.", "The crystal's relaxation began in space group R-3 with 32 atoms in the primitive cell, and didn't keep that symmetry."]}, "run_times": {"this_calculation": ["The learned potential PET-OMat, first guess at the structure, which DFT may not use (64 atoms): 11 s on 4 vCPUs (Intel Xeon).", "The learned potential PET-OMat, screening and relaxations of candidate slabs, 6 runs: from 10 s (at most 96 atoms) to 13 min (at most 200 atoms, 11 faces) on 16 vCPUs (AMD EPYC), summing to 25 min.", "r²SCAN+U single point, unfinished, 2 runs (320 atoms, spin-polarised, cell with vacuum): 5.9 h (28 k-points) and 6.5 h (8 k-points) on 32 vCPUs (Intel Xeon).", "r²SCAN+U single point, 5 runs (320 atoms, spin-polarised, cell with vacuum): from 36 min (8 k-points) to 3.1 h (9 k-points) on 32 vCPUs, summing to 11 h.", "r²SCAN+U single point, 3 runs (64 atoms, spin-polarised): from 3.3 min to 3.8 min (both of those: 64 k-points) on 16 vCPUs (AMD EPYC), summing to 11 min.", "r²SCAN+U single point, out of memory, 5 runs (320 atoms, spin-polarised, cell with vacuum): from 30 s (25 k-points) to 2.6 min (9 k-points) on 32 vCPUs (Intel Xeon), summing to 5.3 min.", "r²SCAN+U single point with band energies, 2 runs (64 atoms, bands at 1 k-point, spin-polarised): 45 s (12 k-points) and 97 s (32 k-points) on 16 vCPUs (AMD EPYC).", "HSE06 single point with band energies (64 atoms, 8 k-points, bands at 3 k-points, spin-polarised): 4.7 min on 32 vCPUs (AMD EPYC).", "Together these used 753 vCPU-hours."]}}